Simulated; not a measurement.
{"fragment": "cyclo[CH2CH2CH2CH2CH]", "formula": "C5H9", "face": "β-Mo₂N(001)", "about": "Part of a network of reactions for the thermal atomic layer deposition of Mo2N on itself. The slab was cut from the crystal at rev-vdW-DF2's lattice (a = 4.244, c = 7.987 Å), and is 10.3 Å thick, with its lowest 67% of atoms held and Mo and N outermost. In rev-vdW-DF2 it had the lowest surface energy of 12 endings with the film's own formula, of 8 low-index faces that aren't polar, each in its smallest cell. In rev-vdW-DF2's tests of this slab with Cl, CO and an adatom, a finer k-mesh than the energies' moved an energy of adsorption by up to 0.03 eV (1.3%), a wider cell (where the site was the same) by 0.01 eV (0.4%), and more held layers by 0.01 eV (0.6%), where the percentages are of those energies' mean size. In rev-vdW-DF2 3.5% of the bulk crystal's phonon modes are imaginary, down to 125i cm⁻¹, so it may distort, though this slab didn't. By that functional's static energies this ending would take up more N wherever the film is stable, so a lone fragment here binds to a face that would probably be partly covered. Vibrations are taken on a rigid slab, so by the reduced mass the stretch of a bond to one of its N, other than H's, can be a quarter or more too low. The film is taken to be this form of the crystal, though it may grow in another, or be amorphous.", "method": "Plane-wave PAW DFT. rev-vdW-DF2 made the structures and vibrations, from starts that learned potentials proposed, and r²SCAN+rVV10, optB88-vdW and RPBE are single points on those structures. optB88-vdW is close kin to rev-vdW-DF2, so their agreement shows little, and RPBE has no dispersion, so it binds large fragments too weakly. A star marks what is adsorbed. Each fragment is alone in its cell on a clean face, where a film that grows is crowded and rough. Energies are electronic, with no zero-point energy unless they say so. The slab is Mo72N36, with its lowest 72 atoms held, in a cell of 1.08 nm² by 27.5 Å, with a dipole correction. Its k-mesh is 2×2 shifted for structures and 3×3 shifted for energies, which are extrapolated from a Gaussian smearing of 0.2 eV. Each energy had a search for lower electronic states. rev-vdW-DF2's also tested for a magnet, and the other methods have spin only where it found one. Free molecules and solids were relaxed in rev-vdW-DF2 too, in cells and meshes of their own, and each method has one cutoff for them and the slab. Atoms count as bonded within 1.22 times the sum of their covalent radii plus 0.1 Å, and hollows of different stacking aren't told apart. Wavenumbers are with the slab held still, so by the reduced mass the stretch of a bond to one of its atoms is too low, by up to about half where that atom is much the lighter.", "search": "The learned potential PET-MAD relaxed 112 starts, which were made by docking it at random sites. It then tried 96 changes to the lowest. Another learned potential relaxed 144 more starts. DFT relaxed 5 of the proposed structures.", "known_errors": ["Against 9 binding energies of H, O and small molecules on Ru, Rh and Ir, derived from measurements, the mean absolute error was 0.33 eV (29% of the mean size) in rev-vdW-DF2, 0.49 (43%) in r²SCAN+rVV10, 0.33 (29%) in optB88-vdW and 0.29 (25%) in RPBE. In rev-vdW-DF2, all of them were too strong. RPBE's error is mostly that of NH₃ and two alkanes, which it binds too weakly or not at all. In rev-vdW-DF2, 7 differences between them of over 0.2 eV (0.61 on average) were 25% off, and 100% had the right sign. So rev-vdW-DF2 missed our pass mark (0.2 eV and 25%, with differences under 50% off and 85% right in sign). Trends between faces are barely tested. No measured case had a halogen, a precursor or a large ligand, or was on Mo or a compound.", "A random 75 early fragments were searched again, about three times as hard and from another seed. In rev-vdW-DF2 that found a state over 0.1 eV lower (3% of a mean formation energy) in 6 of them, by at most 0.8 eV. The larger ones among them had had about 50 to 65 starts on PET-MAD, where later ones have 112."], "first_starts_that_became_something_else_on_PET-MAD": {"cyclo[CH2CH2CH2CHCH]* + H*": 3}, "formation_energy_eV": {"reaction": "5 CH4(g) → cyclo[CH2CH2CH2CH2CH]* + 5.5 H2(g)", "rev-vdW-DF2": 3.09, "r²SCAN+rVV10": 3.4, "optB88-vdW": 3.04, "RPBE": 4.92, "range": "1.88 eV, 52% of their mean size (0.36 eV without RPBE)", "signs": "agree"}, "in_rev-vdW-DF2": {"bonded": "C to 1 Mo; H to 1 Mo (×2)", "bonds_to_the_slab_Å": {"C1–Mo(s)": [2.24], "H5–Mo(s)": [2.06], "H13–Mo(s)": [2.08]}, "own_bonds_Å": {"C1–C3": 1.53, "C3–H5": 1.14, "C3–C6": 1.53, "C6–C9": 1.53, "C1–C12": 1.55, "C9–C12": 1.53}, "bader_charge_e": -0.4, "bader_charges_e": {"C1": -0.27, "C3": 0.05, "C6": 0.04, "C9": 0.04, "C12": 0.04}, "work_function_eV": {"clean": 4.15, "with_it": 3.65}, "d_band_centre_of_the_bonded_atoms_when_clean_eV": -0.28, "largest_move_of_a_slab_atom_Å": 0.13, "wavenumbers_cm-1": "68 82 118 136 226 235 307 383 530 606 760 796 829 855 895 906 936 963 1005 1020 1083 1120 1161 1188 1238 1248 1259 1271 1283 1332 1394 1407 1432 2498 2585 2765 2899 2931 2933 2989 2995 2997", "poses_and_their_eV_above_it_on_the_structures_mesh": [["C to 1 Mo; H to 1 Mo (×2)", 0.0], ["C to 2 Mo; H to 1 Mo (×2); C to 1 Mo", 0.07], ["C to 2 Mo; H to 1 Mo (×2); C to 1 Mo", 0.08], ["C to 1 Mo; H to 1 Mo (×2)", 0.09]], "structure_Å": "C1 0.00 0.00 1.98; H2 0.77 -0.61 2.49; C3 -1.38 -0.46 2.48; H4 -1.40 -1.50 2.81; H5 -2.21 -0.42 1.69; C6 -1.82 0.56 3.54; H7 -1.34 0.32 4.50; H8 -2.91 0.59 3.70; C9 -1.26 1.87 2.99; H10 -1.90 2.22 2.15; H11 -1.22 2.70 3.72; C12 0.12 1.47 2.45; H13 0.49 2.24 1.71; H14 0.89 1.57 3.24; Mo(s) 0.46 -0.44 -0.17; Mo(s) -2.48 -0.52 -0.35; Mo(s) 0.52 2.49 -0.36"}, "run_times": ["a search for a fragment's poses with the learned potential PET-MAD (122 atoms): 959 s on 16 vCPUs (Intel Xeon).", "relaxations with a learned potential, and not DFT (122 atoms): 25 s on one shared H100.", "rev-vdW-DF2 relaxation of a slab, 6 runs (108 to 122 atoms): 56 to 702 s each on 16 vCPUs (AMD EPYC, Intel Xeon).", "rev-vdW-DF2 single point on a slab, with a search for lower electronic states, 4 runs (108 to 122 atoms): 31 to 1,487 s each on 16 vCPUs (AMD EPYC, Intel Xeon).", "r²SCAN+rVV10 single point on a slab, with a search for lower electronic states, 2 runs (108 to 122 atoms): 227 to 241 s each on 16 vCPUs (AMD EPYC).", "optB88-vdW single point on a slab, with a search for lower electronic states, 2 runs (108 to 122 atoms): 95 to 120 s each on 16 vCPUs (AMD EPYC, Intel Xeon).", "RPBE single point on a slab, with a search for lower electronic states, 2 runs (108 to 122 atoms): 122 to 123 s each on 16 vCPUs (Intel Xeon).", "rev-vdW-DF2 force constants of an adsorbate by finite differences in the DFT code, 3 runs (122 atoms): 869 to 1,641 s each on 16 vCPUs (AMD EPYC, Intel Xeon)."]}